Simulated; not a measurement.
{"formula": "NiIr", "space_group": "R-3m", "property": "electric field gradients and quadrupole couplings", "method": {"name": "r²SCAN", "program": "our DFT code", "known_error": "These runs use our DFT code's usual PAW data, as the ground state did."}, "notes": ["The gradients are for atoms at rest. Vzz is the tensor's principal value of largest size. A coupling is the size of eQVzz/h, for the isotope's tabulated quadrupole moment Q (Stone, IAEA, INDC(NDS)-0833, 2021).", "Spin–orbit coupling is left out, which can move the gradients at and beside Ir. In our tests it moved some heavy elements' by next to nothing, and Bi's in Bi₂Se₃ by over half.", "The gradients are those of the magnetic state, whose order, uneven filling of the orbitals or slight distortion can give a site a gradient or an asymmetry that the structure's symmetry forbids. Where it makes a site's atoms differ, the largest is given. An NQR line leaves out the hyperfine field of that order, which would split it.", "The remaining notes are on the crystal's structure and ground state.", "r²SCAN can give a metal moments that are too large, or that the real one lacks, and can choose the wrong order."], "caution": "Some of these results are doubtful; see the notes after them.", "values": {"sites": {"Ni": {"Vzz_1e21_V_per_m2": 1.74, "asymmetry": 0.0, "isotope": "61Ni", "quadrupole_coupling_size_MHz": 6.83, "highest_NQR_line_MHz": 3.41}, "Ir": {"Vzz_1e21_V_per_m2": 5.61, "asymmetry": 0.0, "Vzz_axis": "along c", "isotope": "191Ir", "quadrupole_coupling_size_MHz": 111, "highest_NQR_line_MHz": 55.4}}}, "structure": {"cell": {"a": 2.651, "c": 12.544}, "sites": [["Ni", "3a", 0, 0, 0], ["Ir", "3b", 0, 0, 0.5]], "relaxed_in": "r²SCAN", "starting_structure": "a calculated one from the Materials Project"}, "ground_state": {"method": "r²SCAN", "program": "our DFT code", "energy_above_hull_meV_per_atom": 42, "magnetic_order": "ferromagnetic", "kind_of_order_is_decided_in_this_method": false}, "notes_on_the_results": {"notes": ["At Ir, a coarser mesh of k-points changes the gradient by 5%.", "By Löwdin's projections in our DFT code, Ir's d orbitals hold 7.96 electrons, and dxy + dx²−y² − (dxz + dyz)/2 − dz² is −0.20, with z along the axis of Vzz. These counts move charge from anions to cations, so they compare only between sites with like neighbours, and to about 0.03 electron. A positive imbalance makes Vzz more positive, but uneven p orbitals, which aren't counted, often outweigh it.", "The gradient at Ir is less sure than the known error says.", "The gradient at Ni is less sure than the known error says. In our repeats of gradients over 0.3 × 10²¹ V/m² that passed our other checks, our DFT code's and VASP's sizes differed by over a quarter at 17 of 48 sites of Ni, against 4% of the sites of most other elements.", "At Ni, a coarser mesh of k-points may change the gradient by up to a quarter, or by 0.04 × 10²¹ V/m² where it is small.", "The remaining notes are on the crystal's structure and ground state.", "The crystal lies 42 meV per atom above another structure of this formula, one from Alexandria in space group I4_1/amd.", "The magnetic order is undecided, since the lowest states are too close to rank with confidence."]}, "run_times": {"this_property": ["Our DFT code, r²SCAN single point with electric field gradients (2 atoms, 42,592 k-points, spin-polarised): 70 s on 16 vCPUs (Intel Xeon).", "Our DFT code, r²SCAN single point with electric field gradients on a coarser k-mesh as a check (2 atoms, 16,384 k-points, spin-polarised): 66 s on 4 vCPUs (Intel Xeon).", "Our DFT code, r²SCAN single point (2 atoms, 10,976 k-points, spin-polarised): 67 s on 4 vCPUs (AMD EPYC).", "Together these used 28 vCPU-minutes."]}}